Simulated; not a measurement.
{"formula": "LaYAu", "space_group": "P4/nmm", "property": "plasma frequency and Fermi velocity", "method": {"name": "r²SCAN", "program": "The DFT code and BoltzTraP2 26.3.1", "known_error": "In our tests on 28 metals, its plasma frequencies missed the measured ones by 13% in the median and were mostly too high, most of all in the magnets Fe and FeSn, at 1.7 and 2.6 times the measured."}, "notes": ["BoltzTraP2 interpolated the bands from 1869 irreducible k-points. The sums over the Fermi surface are at 300 K, without spin–orbit coupling. The plasma frequency is Drude's, unscreened. All electrons are taken to have one mean free path λ, which isn't calculated. Correlations that make electrons heavier are left out."], "structure": {"origin_choice": 2, "cell": {"a": 4.94, "c": 7.317}, "sites": [["La", "2c", 0.25, 0.25, 0.3846], ["Y", "2a", 0.75, 0.25, 0], ["Au", "2c", 0.25, 0.25, 0.7826]], "relaxed_in": "r²SCAN", "starting_structure": "a calculated one from the Alexandria database"}, "values": {"plasma_frequency_eV": 3.59, "rms_fermi_velocity_1e5_m_per_s": 4.02, "resistivity_times_mean_free_path_1e-16_ohm_m2": 16.0, "lowest_plasma_frequency_eV": 3.27, "highest_plasma_frequency_eV": 4.17, "resistivity_times_mean_free_path_along_best_axis_1e-16_ohm_m2": 12.8, "resistivity_times_mean_free_path_along_worst_axis_1e-16_ohm_m2": 18.3}, "ground_state": {"method": "r²SCAN", "program": "dft", "energy_above_hull_meV_per_atom": 22, "magnetic_order": "none"}, "notes_on_the_results": {"notes": ["The plasma frequency is 3.27 eV in the ab plane and 4.17 along c, with a root mean square of 3.59. On their own k-mesh, these sums have 0.91 states per eV and atom at the Fermi level.", "The resistivity times λ is 18.3 × 10⁻¹⁶ Ω m² in the ab plane and 12.8 along c, with a harmonic mean of 16.0."]}, "run_times": {"this_property": ["r²SCAN single point with band energies, 2 runs (6 atoms, 256 k-points): 15 s (bands at 50 k-points) and 16 s (bands at 126 k-points) on 4 vCPUs (AMD EPYC).", "r²SCAN single point with band energies, 7 runs (6 atoms, 256 k-points): from 9 s (bands at 280 k-points) to 27 s (bands at 1,869 k-points) on 16 vCPUs (AMD EPYC), summing to 94 s.", "BoltzTraP2, band interpolation and Boltzmann transport, 5 runs (6 atoms, 5 bands): from 3 s (50 irreducible k-points) to 27 s (1,869 irreducible k-points) on 4 vCPUs (Intel Xeon), summing to 43 s.", "Together these used 30 vCPU-minutes."]}}